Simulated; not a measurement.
{"film": "Mo", "face": "Mo(110)", "precursor": "Mo(N(CH3)2)4", "co_reactants": ["(CH3)2NNH2"], "about": "A calculated cycle of thermal atomic layer deposition (ALD), in growth on one face of the film itself, so it says nothing of nucleation on another material. Its values are calculated, and use a measurement only where they say so. The precursor and the process may never have been tried, and volatility wasn't calculated. * marks an adsorbed species, (g) a gas and (s) a solid. Formulas show which atoms are joined, and no multiple bonds.", "caveat": "In rev-vdW-DF2's tests of this slab with Cl, CO and an adatom, a finer k-mesh than the energies' moved an energy of adsorption by up to 0.03 eV (1.5%), a wider cell (where the site was the same) by 0.02 eV (0.8%), and more held layers by 0.02 eV (0.9%), where the percentages are of those energies' mean size.", "series": ["Thermal ALD on Mo(110) with (CH3)2NNH2, in which the metal's precursor changes", "Thermal ALD on Mo(110) from Mo(N(CH3)2)4, in which the co-reactant changes", "Thermal ALD from Mo(N(CH3)2)4 and (CH3)2NNH2, in which the film or its face changes"], "conditions": "Mo(N(CH3)2)4 at 10 Pa for 2 s, then (CH3)2NNH2 at 100 Pa for 10 s, each followed by 5 s in vacuum.", "method": {"slab": "The slab was cut from the crystal at rev-vdW-DF2's lattice (a = 3.149 Å), and is 6.7 Å thick, with its lowest 50% of atoms held.", "dft": "Plane-wave PAW DFT in our DFT code. Each adsorbed fragment and each step was calculated alone on a slab about 11 to 14 Å wide. Learned potentials proposed poses and paths, and rev-vdW-DF2 gave the structures and the adsorbates' harmonic vibrations. r²SCAN+rVV10, optB88-vdW and RPBE are single points on those. optB88-vdW is close kin to rev-vdW-DF2, so their agreement shows little. RPBE has no dispersion, and can leave a molecule unbound on those structures, which acts as a false barrier to its landing, so its kinetics means little for bulky precursors.", "network": "The steps were listed by rule: the loss of each ligand, the scissions of small fragments, chosen transfers of H and of ligands, and the ways to volatile products. A step outside that list may be faster. A metal complex or silane that any of our cycles doses is taken only in the pose in which it lands, even where a step makes it on the face. Some have a form that is lower by 0.2 to about 2 eV, so such a step can be far too slow. A larger ligand breaks down only by the one or two routes that a rough search with the learned potential PET-MAD found easiest, and takes H in one order. That choice matters: for one Ru precursor, adding other cycles' carbon fragments cut the growth 7 to 600 times, and the precursor's own deposition thousands of times.", "rates": "Harmonic transition-state theory, on the adsorbates' own modes less a saddle's lowest, with those under 50 cm⁻¹ raised to that, and ideal gases with their full entropy. There's no tunnelling, and equivalent paths count once. Diffusion and a molecule's landing in its adsorbed state are assumed to have no barrier. An atom joins or leaves a solid, with no barrier, as a bare adatom. On a flat face a lone one usually lies well above the solid, so the last ligand may leave more easily at a real step or island. A metal atom can also do so with one of the face's O, as at a kink, and in a further run with one halogen. Either can give etching, which may or may not be real. Where DFT's layers of a compound film's own elements, or of Al or Zn, gather into islands, atoms also pass straight between those and the solids, which can speed etching as well as growth, though a step's values are a lone adatom's. Other atoms first have to leave theirs.", "simulation": "Our own mean-field rate equations, with 15 sites a nm² and nothing fitted to measurements, ran from the clean face for up to 100 cycles. Residues can go on building up for thousands, so even a growth that isn't marked as still changing may later fall, or stop. By-products never return, one with a metal, Si or B but no C or H leaves no faster than its vapour pressure in that functional allows (where it isn't also a reactant, and the calculated solids and 100 Pa of O2 can make it up; RPBE's is often many powers of ten above the others', and can give false etching), and the face keeps its structure. In a cycle, residues stay on top and block the face, and a solid that their chemical potentials favour is only noted. The precursor was also run by itself, on the steps that all its cycles on this face share, and once more with its metal's carbides, nitrides, oxides and phosphides free to grow and one atomic layer of the film within reach. Any carbon of its own can also become graphite, with no barrier, in a third such run, and in no other. In those three its own O, and its N except on a nitride, are crowded as its other fragments are. No other solid has a surface of its own, so the model can miss the growth of an oxide that ends a real window. The cycles ended sooner only where they repeated exactly, or were very slow to integrate. Any others are marked as still changing if their deposit varied by over 5% plus 0.005 atoms a nm² in the last 30, unless they swing. A swing's mean can depend on the time steps. Bare foreign adatoms that are under 1e-20 a site name no solid, unless the face also holds islands of them, or bare carbon chains.", "crowding": "A fragment's binding weakens as in DFT's layers of it, or of one with the same two or more atoms other than H, and steeply beyond the densest, which a small cell can make too sharp for a large ligand. Any other, and NH3, is raised by the layer's spreading pressure times its van der Waals footprint, and if it's volatile by at most its binding. Any attraction in DFT's layers is left out, unless single atoms gather into islands. A gas with a calculated vapour pressure counts as volatile above 1e-4 Pa, a sharp switch that can itself start or stop the growth. Only this cycle's own layers lend their curves, so another cycle on this face may crowd the same fragment differently. A molecule that may lie on top of the layer takes almost no room, so one that evaporates slowly can pile up past a layer. A metal complex's saddle is raised as its reactants are, and any other by the mean of its two sides. There are no hydrogen bonds between unlike species, so NH3 and H2O are hindered too much. In 5678 of our rev-vdW-DF2 calculations of a fragment or a saddle in a layer of another, made after this rule was chosen, the mean rise was 0.52 eV, and 0.80 eV by this rule, whose mean error was 0.50 eV (77% of the rises' mean size). 40% of those layers were of O, CO, Cl or F, and 75% on pure metals. A full layer can jam, since a step's products need their whole size in it, which can give a false lack of growth. Growth can be very sensitive to those sizes: making one residue 7% smaller cut one cycle's a hundredfold, and giving fragments that differ only in H their own sizes, in place of one, moved some onsets by over 200 K, in several functionals alike. The model also assumes that H crowds only H, that bare metal atoms crowd only each other, that a co-reactant's own O, N, halogen, Si, B, Al or Zn species crowd only each other (but for O beside a halide or oxide precursor), and that all the rest crowd each other. In DFT's layers those groups do crowd each other. The assumption stands in for a real layer's defects and for reactions on top of it, so the groups' amounts can add up to more than a real face holds. One further run has a single group. Where a layer was calculated in two cells, and its lone fragment binds more strongly in the wider one than in the narrower, that gain is left out, as is any smaller repulsion."}, "checks_against_measurements": ["This model missed our pass mark against published processes (70% of each outcome right, and temperatures within 50 K, better than guessing their median and 75% in order). So did an earlier version, whose cases guided its changes. It ran at its own doses, on flat faces, and is fitted to no case, but wasn't built blind to any. Growth counted, self-limited or not, at any temperature that the paper tried, unless one foreign solid stayed favoured. The figures are rev-vdW-DF2's. Its new cases are too few for a pass. Of 6 processes that grew the metal, it grew it in 3, but all of those are just old cases with one more dose. In 6 that grew an oxide or a nitride, it grew no metal, but nothing else either. For 7 precursors, its temperatures of decomposition were a mean 219 K from the published ones (42% of the absolute temperature; +162 K with its sign), or 120 K (23%; +40 K) if their carbon can become graphite, against 85 K for guessing their median. Many of the published ones are only upper bounds, and one is disputed. On the old cases, which are no test of the changes, it grew the metal in 19 of the 24 that did (RPBE in 4, and rev-vdW-DF2 in 2 if every adsorbate crowds every other), and wrongly in 3 of the 11 that didn't. It was off by 78 K (16%; +58 K) in 18 lowest reported temperatures of growth, against 47 K for guessing, and by 267 K (50%; +255 K) in 8 of decomposition, or 126 K (24%; +37 K) with graphite, against 86 K. Temperatures outside 50 to 650 °C count as those ends, and without graphite 9 of the 15 precursors didn't decompose below 650 °C. Most of the processes that grew the metal burn the ligands of Ru, Rh or Ir, and none confirms the model's growth from a chloride, or of a silicide or an aluminide.", "Against the tabulated enthalpies of 26 whole reactions of 12 precursors (halides, carbonyls and RuO₄), for each molecule of precursor, the mean absolute error was 1.57 eV (47% of the mean size) in rev-vdW-DF2, 1.59 (47%) in r²SCAN+rVV10, 1.94 (57%) in optB88-vdW and 1.76 (52%) in RPBE. Every one was too far uphill in every method, so the methods' spread doesn't show this error. VASP repeated three of them in all but RPBE, and was a further 0.05 to 0.36 eV uphill (2% to 13% of the error). In rev-vdW-DF2, 93 differences between them of over 0.3 eV (5.1 on average) were 15% off, and 95% had the right sign. So rev-vdW-DF2 missed our pass mark (0.5 eV and 15%). For 3 that burn two precursors' ligands, the mean absolute error was 5.53 eV (8.9% of the mean size) in rev-vdW-DF2, 4.46 (7.1%) in r²SCAN+rVV10, 5.67 (9.1%) in optB88-vdW and 4.88 (7.8%) in RPBE. So rev-vdW-DF2 missed our pass mark (the same).", "Against 15 barriers of small molecules on Ru, Rh, Ir and NiAl, derived from measurements (three are those of functionals that match molecular beams, one of them RPBE), the mean absolute error was 0.41 eV (46% of the mean size) in rev-vdW-DF2, 0.50 (55%) in r²SCAN+rVV10, 0.35 (39%) in optB88-vdW and 0.16 (18%) in RPBE. On average rev-vdW-DF2 put the 7 from the gas 0.56 eV (77%) too low, the 5 splittings on the surface 0.29 eV (31%) too low and the 3 recombinations 0.28 eV (22%) too high. In rev-vdW-DF2, 29 differences between them of over 0.2 eV (0.87 on average) were 58% off, and 86% had the right sign. So rev-vdW-DF2 missed our pass mark (0.2 eV and 25%, with differences under 50% off and 85% right in sign). RPBE met it. Trends between faces are barely tested. No measured case had a halogen, a precursor or a large ligand, or was on Mo or a silicide.", "Against 9 binding energies of H, O and small molecules on Ru, Rh and Ir, derived from measurements, the mean absolute error was 0.33 eV (29% of the mean size) in rev-vdW-DF2, 0.49 (43%) in r²SCAN+rVV10, 0.33 (29%) in optB88-vdW and 0.29 (25%) in RPBE. In rev-vdW-DF2, all of them were too strong. RPBE's error is mostly that of NH₃ and two alkanes, which it binds too weakly or not at all. In rev-vdW-DF2, 7 differences between them of over 0.2 eV (0.61 on average) were 25% off, and 100% had the right sign. So rev-vdW-DF2 missed our pass mark (0.2 eV and 25%, with differences under 50% off and 85% right in sign). Trends between faces are barely tested. No measured case had a halogen, a precursor or a large ligand, or was on Mo or a compound."], "this_network": {"fragments": 53, "steps": {"with a saddle": 91, "with an estimated top": 3}, "layers": 12}, "how_steps_are_given": "Each functional's list is the reaction energy and the barrier (electronic, in eV), and log10 of the rate constant per second at 200, 300 and 400 °C. All are for the bare face, and count from reactants that lie apart, so crowding changes them. A rate is the constant times each reactant's coverage, and a landing's is for one site at its dose's pressure. The bonds and the prefactor are rev-vdW-DF2's, and the prefactor goes with the electronic barrier at 300 °C. The lists of fastest steps rank only scissions, chosen transfers and desorption, and not additions or most other reverse steps, which may be faster.", "cycle": {"simulation": "rev-vdW-DF2's at 400 °C", "outcome": "no growth of Mo, with solid C favoured", "route": "A closed route for one unit of film, which doesn't run at any useful rate. It's pieced together from the commonest steps in any of that simulation's cycles, with a preference for taking up a co-reactant and for ordinary by-products.", "net": {"reaction": "Mo(N(CH3)2)4(g) + 2/3 (CH3)2NNH2(g) → Mo(s) + 4 HN(CH3)2(g) + 4/3 HCN(g)", "electronic energy, and free energy at 200, 300 and 400 °C with each gas at 1 bar, in eV": {"rev-vdW-DF2": [0.38, -2.49, -3.06, -3.63], "r²SCAN+rVV10": [0.49, -2.38, -2.95, -3.52], "optB88-vdW": [0.56, -2.32, -2.89, -3.45], "RPBE": [-0.51, -3.38, -3.95, -4.52]}, "agreement": "The functionals agree on the sign at 300 °C, where they differ by up to 1.06 eV, or 33% of its mean size.", "by_other_methods": {"about": "Enthalpy at 298 K, partly from measurement. The gases and the solid's free atoms are in each method, in Gaussians, with rev-vdW-DF2's vibrations. The atoms condense by their elements' measured enthalpies of sublimation (CRC Handbook, 2000), and a compound forms from its elements in rev-vdW-DF2. It has no spin–orbit coupling, whose lowering of a heavy atom would put deposition further downhill. No rate or simulation uses it. Against the tabulated enthalpies of 12 reductions of gaseous halides and oxides by H₂, the mean absolute error was 0.46 eV (20% of the mean size) in ωB97M-V, 0.55 (23%) in ωB97M(2) and 0.35 (15%) in CCSD(T). So ωB97M-V missed our pass mark (0.5 eV and 15%). On the 26 reactions by which the slabs' methods were checked, the mean absolute error was 0.72 eV (21% of the mean size) in ωB97M-V, 0.85 (25%) in ωB97M(2) and 0.32 (9.4%) in CCSD(T). On the 3 that burn ligands, the mean absolute error was 1.68 eV (2.7% of the mean size) in ωB97M-V, 1.68 (2.7%) in ωB97M(2) and 0.32 (2.1%) in CCSD(T) (on the 1 that gave a value). No scored case had Rh or Ir.", "enthalpy_at_25_°C_eV": {"CCSD(T)": -0.85, "ωB97M-V": -0.98, "ωB97M(2)": -0.63}}}, "doses": [{"dose": "Mo(N(CH3)2)4", "sum": "Mo(N(CH3)2)4(g) + 4 H* → Mo(s) + 4 HN(CH3)2(g)", "steps": [{"step": "Mo(N(CH3)2)4(g) → Mo(N(CH3)2)4*", "rev-vdW-DF2": [-4.01, 0.0, 3.7, 3.6, 3.6], "r²SCAN+rVV10": [-4.4, 0.0, 3.7, 3.6, 3.6], "optB88-vdW": [-3.98, 0.0, 3.7, 3.6, 3.6], "RPBE": [-0.48, 0.0, -0.5, -1.3, -1.8]}, {"step": "Mo(N(CH3)2)4* → Mo(N(CH3)2)3* + N(CH3)2*", "rev-vdW-DF2": [-1.55, 0.05, 12.4, 12.5, 12.6], "r²SCAN+rVV10": [-1.57, 0.05, 12.4, 12.5, 12.5], "optB88-vdW": [-1.57, 0.04, 12.5, 12.6, 12.6], "RPBE": [-2.1, 0.0, 13.0, 13.1, 13.1], "bonds_at_the_saddle": "Mo–N 2.77 Å", "log10_prefactor": 12.9}, {"step": "Mo(N(CH3)2)3* → Mo(N(CH3)2)2* + N(CH3)2*", "rev-vdW-DF2": [-0.82, 0.54, 7.4, 8.4, 9.0], "r²SCAN+rVV10": [-0.87, 0.54, 7.3, 8.3, 9.0], "optB88-vdW": [-0.78, 0.54, 7.3, 8.3, 9.0], "RPBE": [-0.64, 0.5, 7.8, 8.7, 9.3], "bonds_at_the_saddle": "Mo–N 2.90 Å", "log10_prefactor": 13.1}, {"step": "Mo(N(CH3)2)2* → Mo(N(CH3)2)* + N(CH3)2*", "rev-vdW-DF2": [0.57, 0.98, 3.0, 4.8, 6.0], "r²SCAN+rVV10": [0.59, 1.0, 2.8, 4.6, 5.9], "optB88-vdW": [0.59, 0.99, 2.9, 4.7, 6.0], "RPBE": [0.6, 1.04, 2.4, 4.3, 5.6], "bonds_at_the_saddle": "Mo–N 2.90 Å", "log10_prefactor": 13.4}, {"step": "Mo(N(CH3)2)* + H* → Mo* + HN(CH3)2*", "note": "Its top is the highest of several saddles.", "rev-vdW-DF2": [0.62, 1.25, 0.4, 2.7, 4.4], "r²SCAN+rVV10": [0.67, 1.32, -0.4, 2.1, 3.8], "optB88-vdW": [0.6, 1.29, 0.0, 2.4, 4.1], "RPBE": [0.41, 1.19, 1.0, 3.2, 4.8], "bonds_at_the_saddle": "Mo–N 2.22 Å, N–H 1.40 Å", "log10_prefactor": 13.7}, {"step": "N(CH3)2* + H* → HN(CH3)2*", "times": "3", "rev-vdW-DF2": [0.75, 1.58, -3.5, -0.5, 1.6], "r²SCAN+rVV10": [0.82, 1.67, -4.5, -1.4, 0.8], "optB88-vdW": [0.72, 1.6, -3.8, -0.8, 1.4], "RPBE": [0.48, 1.53, -3.0, -0.1, 1.9], "bonds_at_the_saddle": "N–H 1.37 Å", "log10_prefactor": 13.3}, {"step": "HN(CH3)2* → HN(CH3)2(g)", "times": "4", "rev-vdW-DF2": [1.31, 1.31, 3.7, 6.0, 7.5], "r²SCAN+rVV10": [1.44, 1.44, 2.3, 4.8, 6.5], "optB88-vdW": [1.35, 1.35, 3.3, 5.6, 7.2], "RPBE": [0.48, 0.48, 12.6, 13.1, 13.1], "log10_prefactor": 17.5}, {"step": "Mo* → Mo(s)", "reaction_energy_eV": {"rev-vdW-DF2": -1.12, "r²SCAN+rVV10": -1.18, "optB88-vdW": -1.03, "RPBE": -0.99}}]}, {"dose": "(CH3)2NNH2", "sum": "2/3 (CH3)2NNH2(g) → 4/3 HCN(g) + 4 H*", "steps": [{"step": "(CH3)2NNH2(g) → (CH3)2NNH2*", "times": "2/3", "rev-vdW-DF2": [-1.78, 0.0, 5.0, 5.0, 4.9], "r²SCAN+rVV10": [-1.97, 0.0, 5.0, 5.0, 4.9], "optB88-vdW": [-1.8, 0.0, 5.0, 5.0, 4.9], "RPBE": [-0.61, 0.0, 5.0, 4.8, 4.2]}, {"step": "(CH3)2NNH2* → N(CH3)2* + NH2*", "times": "2/3", "rev-vdW-DF2": [-2.32, 0.34, 10.8, 11.3, 11.7], "r²SCAN+rVV10": [-2.42, 0.45, 9.6, 10.3, 10.8], "optB88-vdW": [-2.35, 0.29, 11.3, 11.7, 12.0], "RPBE": [-2.22, 0.32, 10.9, 11.4, 11.8], "bonds_at_the_saddle": "N–N 1.84 Å", "log10_prefactor": 14.3}, {"step": "N(CH3)2* → CH3NCH2* + H*", "times": "2/3", "rev-vdW-DF2": [-0.8, 0.67, 7.1, 8.1, 8.8], "r²SCAN+rVV10": [-0.91, 0.65, 7.3, 8.3, 8.9], "optB88-vdW": [-0.7, 0.78, 5.9, 7.1, 8.0], "RPBE": [-0.68, 0.76, 6.1, 7.3, 8.1], "bonds_at_the_saddle": "C–H 1.40 Å", "log10_prefactor": 14.0}, {"step": "CH3NCH2* → CH3NCH* + H*", "times": "2/3", "rev-vdW-DF2": [-0.65, 0.35, 10.7, 11.2, 11.5], "r²SCAN+rVV10": [-0.75, 0.35, 10.7, 11.2, 11.5], "optB88-vdW": [-0.62, 0.38, 10.4, 10.9, 11.3], "RPBE": [-0.59, 0.38, 10.4, 10.9, 11.3], "bonds_at_the_saddle": "C–H 1.55 Å", "log10_prefactor": 14.3}, {"step": "CH3NCH* → CH3N* + CH*", "times": "2/3", "rev-vdW-DF2": [-1.0, 0.79, 5.2, 6.6, 7.6], "r²SCAN+rVV10": [-1.09, 0.85, 4.6, 6.1, 7.2], "optB88-vdW": [-1.04, 0.75, 5.6, 7.0, 7.9], "RPBE": [-1.05, 0.79, 5.2, 6.6, 7.6], "bonds_at_the_saddle": "C–N 1.96 Å", "log10_prefactor": 13.5}, {"step": "CH3N* → CH2N* + H*", "times": "2/3", "rev-vdW-DF2": [-0.17, 0.48, 8.4, 9.0, 9.5], "r²SCAN+rVV10": [-0.22, 0.47, 8.4, 9.0, 9.5], "optB88-vdW": [-0.12, 0.54, 7.6, 8.4, 9.0], "RPBE": [-0.05, 0.58, 7.2, 8.1, 8.7], "bonds_at_the_saddle": "C–H 1.56 Å", "log10_prefactor": 13.2}, {"step": "CH2N* → HCN* + H*", "times": "2/3", "rev-vdW-DF2": [-0.71, 0.38, 10.4, 10.9, 11.2], "r²SCAN+rVV10": [-0.86, 0.31, 11.2, 11.5, 11.8], "optB88-vdW": [-0.62, 0.48, 9.3, 10.0, 10.5], "RPBE": [-0.59, 0.49, 9.3, 9.9, 10.4], "bonds_at_the_saddle": "C–H 1.35 Å", "log10_prefactor": 14.2}, {"step": "NH2* → NH* + H*", "times": "2/3", "rev-vdW-DF2": [-0.92, 0.52, 9.3, 10.0, 10.5], "r²SCAN+rVV10": [-1.03, 0.5, 9.5, 10.1, 10.6], "optB88-vdW": [-0.89, 0.59, 8.5, 9.3, 9.9], "RPBE": [-0.81, 0.62, 8.2, 9.1, 9.7], "bonds_at_the_saddle": "N–H 1.27 Å", "log10_prefactor": 14.5}, {"step": "CH* → C* + H*", "times": "2/3", "rev-vdW-DF2": [-0.01, 1.11, 2.3, 4.2, 5.5], "r²SCAN+rVV10": [-0.03, 1.18, 1.5, 3.5, 4.9], "optB88-vdW": [0.04, 1.17, 1.6, 3.6, 5.0], "RPBE": [0.16, 1.24, 0.9, 3.0, 4.5], "bonds_at_the_saddle": "C–H 1.53 Å", "log10_prefactor": 13.9}, {"step": "NH* → H* + N*", "times": "2/3", "rev-vdW-DF2": [-0.2, 1.16, 2.6, 4.5, 5.9], "r²SCAN+rVV10": [-0.25, 1.21, 2.1, 4.1, 5.5], "optB88-vdW": [-0.2, 1.22, 2.0, 4.0, 5.4], "RPBE": [-0.2, 1.19, 2.4, 4.3, 5.7], "bonds_at_the_saddle": "N–H 1.30 Å", "log10_prefactor": 14.8}, {"step": "C* + N* → CN*", "times": "2/3", "rev-vdW-DF2": [0.51, 1.96, -7.7, -4.1, -1.5], "r²SCAN+rVV10": [0.58, 2.09, -9.1, -5.2, -2.5], "optB88-vdW": [0.52, 1.95, -7.5, -4.0, -1.4], "RPBE": [0.43, 1.84, -6.4, -3.0, -0.6], "bonds_at_the_saddle": "C–N 1.88 Å", "log10_prefactor": 13.2}, {"step": "CN* + H* → HCN*", "times": "2/3", "rev-vdW-DF2": [0.12, 1.24, 0.5, 2.8, 4.4], "r²SCAN+rVV10": [0.18, 1.32, -0.4, 2.1, 3.8], "optB88-vdW": [0.11, 1.25, 0.4, 2.7, 4.3], "RPBE": [0.08, 1.24, 0.5, 2.8, 4.4], "bonds_at_the_saddle": "C–H 1.65 Å", "log10_prefactor": 13.7}, {"step": "HCN* → HCN(g)", "times": "4/3", "rev-vdW-DF2": [3.36, 3.36, -18.3, -12.1, -7.8], "r²SCAN+rVV10": [3.65, 3.65, -21.4, -14.7, -10.0], "optB88-vdW": [3.23, 3.23, -16.9, -11.0, -6.8], "RPBE": [2.58, 2.58, -9.9, -5.2, -1.9], "log10_prefactor": 17.4}]}]}, "competing_reactions": {"fastest_steps_of_each_reactant_and_ligand": {"Mo(N(CH3)2)4*": [{"step": "Mo(N(CH3)2)4* → Mo(N(CH3)2)3* + N(CH3)2*", "values": "as above"}, {"step": "Mo(N(CH3)2)4* → Mo(CH3NCH2)(N(CH3)2)3* + H*", "rev-vdW-DF2": [-1.2, 0.39, 10.0, 10.6, 10.9], "r²SCAN+rVV10": [-1.3, 0.44, 9.6, 10.2, 10.6], "optB88-vdW": [-1.07, 0.45, 9.4, 10.0, 10.5], "RPBE": [-1.12, 0.21, 11.9, 12.1, 12.3], "bonds_at_the_saddle": "C–H 1.51 Å", "log10_prefactor": 14.0}, {"step": "Mo(N(CH3)2)4* + H* → Mo(N(CH3)2)3* + HN(CH3)2*", "rev-vdW-DF2": [-0.8, 1.39, -1.6, 1.0, 2.8], "r²SCAN+rVV10": [-0.75, 1.47, -2.4, 0.3, 2.2], "optB88-vdW": [-0.86, 1.42, -2.0, 0.6, 2.5], "RPBE": [-1.62, 1.33, -1.0, 1.5, 3.2], "bonds_at_the_saddle": "Mo–N 2.28 Å, N–H 1.35 Å", "log10_prefactor": 13.2}, {"step": "Mo(N(CH3)2)4* → Mo(N(CH3)2)4(g)", "rev-vdW-DF2": [4.01, 4.01, -20.4, -13.1, -7.9], "r²SCAN+rVV10": [4.4, 4.4, -24.6, -16.5, -10.9], "optB88-vdW": [3.98, 3.98, -20.1, -12.8, -7.7], "RPBE": [0.48, 0.48, 13.0, 13.1, 13.1], "log10_prefactor": 22.2}], "(CH3)2NNH2*": [{"step": "(CH3)2NNH2* → N(CH3)2* + NH2*", "values": "as above"}, {"step": "(CH3)2NNH2* → CH3N(CH2)NH2* + H*", "rev-vdW-DF2": [-0.79, 0.5, 8.8, 9.4, 9.9], "r²SCAN+rVV10": [-0.89, 0.52, 8.5, 9.3, 9.8], "optB88-vdW": [-0.68, 0.58, 7.9, 8.7, 9.3], "RPBE": [-0.56, 0.63, 7.3, 8.2, 8.9], "bonds_at_the_saddle": "C–H 1.43 Å", "log10_prefactor": 13.8}, {"step": "(CH3)2NNH2* → (CH3)2NNH2(g)", "rev-vdW-DF2": [1.78, 1.78, -0.2, 3.0, 5.1], "r²SCAN+rVV10": [1.97, 1.97, -2.2, 1.3, 3.7], "optB88-vdW": [1.8, 1.8, -0.4, 2.7, 4.9], "RPBE": [0.61, 0.61, 12.3, 13.1, 13.1], "log10_prefactor": 18.6}], "N(CH3)2*": [{"step": "N(CH3)2* → CH3NCH2* + H*", "values": "as above"}]}, "the_precursor_alone": {"about": "One dose and purge of the precursor on the clean face at 400 °C, in rev-vdW-DF2's simulation.", "gases_given_off_less_taken_up_per_nm2": {"H2(g)": 12, "Mo(N(CH3)2)4(g)": -1.0, "N2(g)": 0.11}, "left_on_each_nm2": {"N*": 3.9, "C2*": 3.8, "C*": 0.65}, "one_of_its_routes": "Mo(N(CH3)2)4(g) → Mo(s) + 12 H2(g) + 4 C2* + 4 N*", "steps": [{"step": "Mo(N(CH3)2)4(g) → Mo(N(CH3)2)4*", "values": "as above"}, {"step": "Mo(N(CH3)2)4* → Mo(N(CH3)2)3* + N(CH3)2*", "values": "as above"}, {"step": "Mo(N(CH3)2)3* → Mo(N(CH3)2)2* + N(CH3)2*", "values": "as above"}, {"step": "Mo(N(CH3)2)2* → Mo(CH3NCH2)(N(CH3)2)* + H*", "rev-vdW-DF2": [-0.77, 0.82, 5.5, 6.7, 7.5], "r²SCAN+rVV10": [-0.88, 0.84, 5.3, 6.5, 7.4], "optB88-vdW": [-0.64, 0.95, 4.1, 5.6, 6.6], "RPBE": [-0.55, 1.03, 3.3, 4.9, 6.0], "bonds_at_the_saddle": "C–H 1.37 Å", "log10_prefactor": 13.9}, {"step": "Mo(CH3NCH2)(N(CH3)2)* → Mo(N(CH3)2)* + CH3NCH2*", "rev-vdW-DF2": [0.54, 0.98, 2.6, 4.5, 5.8], "r²SCAN+rVV10": [0.56, 1.04, 2.1, 4.0, 5.3], "optB88-vdW": [0.53, 0.95, 2.9, 4.7, 6.0], "RPBE": [0.47, 0.94, 3.2, 4.9, 6.1], "bonds_at_the_saddle": "Mo–N 2.92 Å", "log10_prefactor": 13.1}, {"step": "Mo(N(CH3)2)* → Mo* + N(CH3)2*", "rev-vdW-DF2": [-0.13, 0.48, 7.9, 8.7, 9.4], "r²SCAN+rVV10": [-0.15, 0.46, 8.1, 9.0, 9.5], "optB88-vdW": [-0.12, 0.48, 7.9, 8.7, 9.3], "RPBE": [-0.07, 0.55, 7.1, 8.1, 8.8], "bonds_at_the_saddle": "Mo–N 2.54 Å", "log10_prefactor": 13.0}, {"step": "N(CH3)2* → CH3NCH2* + H*", "times": "3", "values": "as above"}, {"step": "CH3NCH2* → CH3NCH* + H*", "times": "4", "values": "as above"}, {"step": "CH3NCH* → CH3N* + CH*", "times": "4", "values": "as above"}, {"step": "CH3N* → CH2N* + H*", "times": "4", "values": "as above"}, {"step": "CH2N* → HCN* + H*", "times": "4", "values": "as above"}, {"step": "HCN* → CN* + H*", "times": "4", "rev-vdW-DF2": [-0.12, 1.12, 2.9, 4.8, 6.1], "r²SCAN+rVV10": [-0.18, 1.14, 2.7, 4.6, 5.9], "optB88-vdW": [-0.11, 1.14, 2.7, 4.6, 5.9], "RPBE": [-0.08, 1.16, 2.5, 4.4, 5.8], "bonds_at_the_saddle": "C–H 1.65 Å", "log10_prefactor": 14.6}, {"step": "CN* → C* + N*", "times": "4", "rev-vdW-DF2": [-0.51, 1.45, -1.8, 0.8, 2.7], "r²SCAN+rVV10": [-0.58, 1.51, -2.5, 0.3, 2.2], "optB88-vdW": [-0.52, 1.43, -1.6, 1.0, 2.8], "RPBE": [-0.43, 1.41, -1.4, 1.2, 3.0], "bonds_at_the_saddle": "C–N 1.88 Å", "log10_prefactor": 13.6}, {"step": "CH* → C* + H*", "times": "4", "values": "as above"}, {"step": "2 C* → C2*", "times": "4", "rev-vdW-DF2": [-0.13, 1.65, -4.3, -1.3, 0.9], "r²SCAN+rVV10": [-0.1, 1.72, -5.0, -1.9, 0.4], "optB88-vdW": [-0.21, 1.57, -3.5, -0.6, 1.4], "RPBE": [-0.35, 1.39, -1.5, 1.1, 2.8], "bonds_at_the_saddle": "C–C 2.06 Å", "log10_prefactor": 13.2}, {"step": "2 H* → H2*, with no saddle by assumption", "times": "12", "note": "Many starts of H2* fell apart as they relaxed on the learned potential PET-MAD, so the simulation lets it split and rejoin with no saddle, beside any path that has one. DFT didn't test that.", "reaction_energy_eV": {"rev-vdW-DF2": 1.01, "r²SCAN+rVV10": 1.13, "optB88-vdW": 0.99, "RPBE": 0.95}}, {"step": "H2* → H2(g)", "times": "12", "rev-vdW-DF2": [0.4, 0.4, 10.5, 11.1, 11.6], "r²SCAN+rVV10": [0.49, 0.49, 9.5, 10.3, 10.9], "optB88-vdW": [0.35, 0.35, 11.0, 11.6, 11.9], "RPBE": [0.21, 0.21, 12.6, 12.8, 13.0], "log10_prefactor": 14.7}, {"step": "Mo* → Mo(s)", "values": "as above"}]}, "by_thermodynamics": {"about": "Each reactant's most favourable overall reaction by itself or with the film, whatever its rate, among the calculated solids and this network's gases, by rev-vdW-DF2's free energy at 300 °C.", "Mo(N(CH3)2)4": {"reaction": "23 Mo(s) + Mo(N(CH3)2)4(g) → 8 Mo2C(s) + 4 Mo2N(s) + 12 H2(g)", "electronic energy, and free energy at 200, 300 and 400 °C with each gas at 1 bar, in eV": {"rev-vdW-DF2": [-6.61, -15.47, -16.73, -18.03], "r²SCAN+rVV10": [-4.98, -13.84, -15.09, -16.4], "optB88-vdW": [-6.14, -14.99, -16.25, -17.55], "RPBE": [-2.38, -11.24, -12.49, -13.79]}, "agreement": "The functionals agree on the sign at 300 °C, where they differ by up to 4.24 eV, or 28% of its mean size."}, "(CH3)2NNH2": {"reaction": "8 Mo(s) + (CH3)2NNH2(g) → 2 Mo2C(s) + 2 Mo2N(s) + 4 H2(g)", "electronic energy, and free energy at 200, 300 and 400 °C with each gas at 1 bar, in eV": {"rev-vdW-DF2": [-3.04, -5.58, -5.91, -6.26], "r²SCAN+rVV10": [-2.55, -5.09, -5.43, -5.77], "optB88-vdW": [-3.06, -5.6, -5.93, -6.28], "RPBE": [-1.41, -3.95, -4.28, -4.63]}, "agreement": "The functionals agree on the sign at 300 °C, where they differ by up to 1.65 eV, or 31% of its mean size."}}, "decomposition_in_the_gas": {"method": "Single points in Gaussian bases in our DFT code, on PBE0-D3(BJ) structures, for the single steps that a search with the learned potential OrbMol-v2 found likeliest. Saddles have transition-state theory's rates, and bonds that break without one a ceiling, from rejoining at every collision. The rates are for 10 Pa of the vapour in 100 Pa of N2, and are forward ones alone, so less is lost where the products rejoin. Surfaces, chains and routes of several steps aren't counted, and can be far faster. Against 5 measured rates of silanes' and aluminium alkyls' eliminations at high pressure, the rates were off by a mean factor of 18.1 in ωB97M-V, 19.8 in PBE0-D3(BJ) and 86.0 in r²SCAN-D4. As free-energy barriers, in ωB97M-V, 8 differences between them of over 0.2 eV (0.68 on average) were 29% off, and 100% had the right sign. So ωB97M-V missed our pass mark (tenfold, with differences under 50% off and 85% right in sign). No transition metal's rate was checked, nor the slowing at low pressure. These rates aren't in the simulation.", "Mo(N(CH3)2)4": {"fastest_at_400_°C": "Mo(N(CH3)2)4 → Mo(N(CH3)2)3(CH3N) + CH3", "log10 of a ceiling on the calculated channels' forward rate per second at 200, 300 and 400 °C": {"ωB97M-V": [-1.0, 2.5, 5.1], "PBE0-D3(BJ)": [0.7, 4.1, 6.2], "r²SCAN-D4": [4.8, 6.6, 6.8], "ωB97M(2)": [0.7, 4.1, 6.2]}}, "(CH3)2NNH2": {"fastest_at_400_°C": "(CH3)2NNH2 → N(CH3)2 + NH2", "log10 of a ceiling on the calculated channels' forward rate per second at 200, 300 and 400 °C": {"ωB97M-V": [-9.6, -4.9, -1.7], "PBE0-D3(BJ)": [-8.5, -4.0, -1.1], "r²SCAN-D4": [-6.3, -2.5, 0.1], "ωB97M(2)": [-10.2, -5.3, -2.0], "CCSD(T)": [-9.4, -4.7, -1.6]}}}}, "simulated_growth": {"about": "Simulated every 25 °C. Growth is the metal's atoms a nm² in the last cycle, and counts from 0.15. It's unlimited, as in chemical vapour deposition, if it's over 30 or if a dose of the precursor by itself still deposits over a quarter as much after 200 to 1,900 s of it, on the shared steps, which lack any traps or routes that this cycle's add. That deposit may then still be changing, by tenfold or more. What one reactant deposits otherwise is named at about that share, and etching is a net loss of the metal. Such rates assume an endless supply of gas. Self-limited growth needn't be saturated, since the cycle may clear the residues that stop a reactant by itself. A window is where growth is self-limited, the metal's share of the deposit is within 9 at.% of the film's, the precursor doesn't go on depositing with its residues, and no foreign solid is named. One is named only if it's favoured at the end of every dose (in unlimited growth, of the precursor's), among the elements and the incomplete set of compounds, nearly all binary, that were calculated. The face also has to hold over one atom a nm² of each of its foreign elements, even if only in whole ligands, so a solid may be favoured within a window too. Of several, the one that gains most for each of its atoms is named, though another may be more stable. All four functionals put every checked deposition from a halide, a carbonyl or RuO4 too far uphill, by about half of its enthalpy's mean size, so a lack of growth, or etching, may be false even where they agree.", "doubt": "The precursor's carbon has no sink in the model's main runs, so any that stays shuts the face, and limits the growth by assumption. A lack of deposition by the precursor alone, or a window's upper end, is therefore no sign that it's stable. In the other limit, if its carbon can also become graphite with no barrier, which may be too easy, the precursor alone first goes on depositing at 525 °C in rev-vdW-DF2. Only bare C atoms and chains become graphite, so any other fragments can jam the face, and delay that by over 100 K. Near or below the simulated amounts of C*, DFT's layers rebuild the face or react, so their saturation is unsure, and a real face may go on reacting.", "rev-vdW-DF2": {"outcomes": {"50 to 650 °C": "no growth of Mo, with solid C favoured"}, "°C": [100, 150, 200, 250, 300, 350, 400], "Mo in a cycle": [0, 0, 0, 0, 0, 0, 0], "Mo from the precursor alone, with no sink for its carbon": [0, 0, 0, 0, 0, 0, 0], "Mo from the precursor alone, if its residues can form solids, and its carbon graphite, with no barrier": [0.0064, 0, 0, 0, 0, 0, 0], "C left in broken ligands by its first dose": [9.6, 9.5, 8.9, 8.9, 8.8, 8.6, 8.3], "at_400_°C_where_the_cycles_give_no_growth": {"left_on_each_nm2": {"N*": 7.4, "C2*": 6.7, "C*": 0.86}}}, "r²SCAN+rVV10": {"outcomes": {"50 to 650 °C": "no growth of Mo, with solid C favoured"}, "°C": [100, 150, 200, 250, 300, 350, 400], "Mo in a cycle": [0, 0, 0, 0, 0, 0, 0], "Mo from the precursor alone, with no sink for its carbon": [0, 0, 0, 0, 0, 0, 0], "Mo from the precursor alone, if its residues can form solids, and its carbon graphite, with no barrier": [0, 0, 0, 0, 0, 0, 0], "C left in broken ligands by its first dose": [8.2, 11, 9.1, 8.9, 8.9, 8.8, 8.7], "at_400_°C_where_the_cycles_give_no_growth": {"left_on_each_nm2": {"N*": 7.2, "C2*": 6.9, "C*": 0.39}}}, "optB88-vdW": {"outcomes": {"50 to 650 °C": "no growth of Mo, with solid C favoured"}, "°C": [100, 150, 200, 250, 300, 350, 400], "Mo in a cycle": [0, 0, 0, 0, 0, 0, 0], "Mo from the precursor alone, with no sink for its carbon": [0, 0, 0, 0, 0, 0, 0], "Mo from the precursor alone, if its residues can form solids, and its carbon graphite, with no barrier": [0.027, 0, 0, 0, 0, 0, 0], "C left in broken ligands by its first dose": [10, 9.2, 8.9, 8.9, 8.8, 8.6, 8.1], "at_400_°C_where_the_cycles_give_no_growth": {"left_on_each_nm2": {"N*": 7.6, "C2*": 6.6, "C*": 1.0}}}, "RPBE": {"outcomes": {"50 to 650 °C": "no growth of Mo, with solid Mo2C favoured"}, "°C": [100, 150, 200, 250, 300, 350, 400], "Mo in a cycle": [0, 0, 0, 0, 0, 0, 0], "Mo from the precursor alone, with no sink for its carbon": [0, 0, 0, 0, 0, 0, 0], "Mo from the precursor alone, if its residues can form solids, and its carbon graphite, with no barrier": [0, 0, 0, 0, 0, 0, 0], "C left in broken ligands by its first dose": [2.9, 2.5, 2.5, 2.6, 2.0, 1.5, 1.1], "at_400_°C_where_the_cycles_give_no_growth": {"left_on_each_nm2": {"N*": 7.2, "C2*": 3.5, "C*": 0.52}, "most_limiting_step": "The face is still slowly filling with C and N, of which the doses remove less than they bring."}}, "rev-vdW-DF2, if every adsorbate crowds every other": {"50 °C": "no growth of Mo, with solid MoC favoured", "75 to 425 °C": "no growth of Mo, with solid C favoured", "450 to 475 °C": "no growth of Mo, with solid MoC favoured", "500 to 600 °C": "no growth of Mo, with solid C favoured", "625 to 650 °C": "no growth of Mo, with solid MoC favoured"}}, "one_simulated_cycle": {"about": "Cycle 100 of rev-vdW-DF2's simulation at 400 °C, on each nm². Only the largest amounts are given.", "doses": [{"dose": "Mo(N(CH3)2)4", "gases_given_off_less_taken_up": {}, "left_after_its_purge": {"N*": 7.4, "C2*": 6.7, "C*": 0.86}}, {"dose": "(CH3)2NNH2", "gases_given_off_less_taken_up": {}, "left_after_its_purge": {"N*": 7.4, "C2*": 6.7, "C*": 0.86}}]}, "simulated_window_up_to_400_°C": {"rev-vdW-DF2": "none", "r²SCAN+rVV10": "none", "optB88-vdW": "none", "RPBE": "none", "agreement": "No functional has one.", "rev-vdW-DF2, if every adsorbate crowds every other": "none"}}